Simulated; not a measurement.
{"material": "a (001) superlattice of perovskite SrTiO₃ and CaZrO₃, with 1 and 1 planes of cations in turn, stress-free", "wanted": "its permittivity, soft modes and gap, as a capacitor's dielectric", "series": ["a (001) superlattice of perovskite SrTiO₃ and another oxide, with 1 and 1 planes of cations in turn, stress-free: that oxide changes", "a (hkl) superlattice of perovskite SrTiO₃ and CaZrO₃, with 1 and 1 planes of cations in turn, stress-free: the layers' plane changes"], "method": "Plane-wave PAW DFT in VASP 6.6.1 (a patched build, r10), at 0 K and without spin, in a neutral periodic cell, Sr₄Ca₄Ti₄Zr₄O₂₄. It has a cutoff of 600 eV, mostly the GW potentials, a correction for Pulay stress, and 8 k-points, moved a quarter of a step off Γ. The learned potential PET-MAD searched for distortions from 34 shaken starts, and PBEsol relaxed its lowest 3 minima and went on from the lowest. Each functional relaxed the atoms and the lattice itself, and went on downhill wherever a vibration at Γ was unstable, alone or with a strain, whose stiffness was taken from the learned potential. So only distortions with this cell's period were tried. Force constants are by central differences: along all 117 directions in PBEsol, and along the soft and polar ones (16 in r²SCAN+rVV10 and 16 in the LDA) in the others, with PBEsol's between the rest. Optical permittivities and Born charges are by perturbation theory, which VASP doesn't have for meta-GGAs. So each permittivity that is labelled r²SCAN+rVV10 has that functional's structure and forces, but PBEsol's optical part and Born charges on that structure. For fields of 1 MV/cm, the atoms are relaxed at fixed strain under the field's forces on their zero-field Born charges, with the symmetry that the field leaves. Gaps are on a finer mesh through Γ. A hybrid's is for the r²SCAN+rVV10 structure, as PBEsol's gap there plus the hybrid's change from it on a coarse mesh. The dielectric-dependent hybrid is PBE0 with its share of exact exchange set to 1 over PBEsol's mean optical permittivity there.", "definitions": "Permittivities are relative and at fixed strain, for one domain with classical ions at 0 K, and have no part from moving walls, hopping defects or carriers. a, b and c are the conventional axes of the ideal perovskite structure, as this cell deforms them. Where it shears them, values along a, b and c are along the three perpendicular directions that lie nearest to them. A mean is a third of the trace. A numerical range is for every force constant being 0.1 eV/Å² stiffer or softer, and a permittivity is given as over a value where a direction that carries a dipole is too flat to resolve. The permittivity between two fields is the change in electric displacement over the change in field, each applied to the relaxed cell. An axis's soft mode is the lowest transverse vibration that gives at least a tenth of the ions' permittivity along it, or else the one that gives most. Where several give about a tenth, a slight change in the forces can change which that is. A negative frequency is an imaginary one. A polar distortion is one that allows a polarisation which the ions on their ideal sites wouldn't, and may be only a dopant's off-centring. Shifts are from the nearest ideal sites, less the anions' mean shift. Their polarisation has no part from the electrons, and includes that of the atoms that move around a dopant or vacancy, which isn't ferroelectricity. Space groups hold within 0.012 Å, and coordinations are Hoppe's effective ones. A cell's framework is the bonds of the cations on Ti's sites, up to 1.3 times each one's mean length. The cell counts as its phase while it keeps most of the ideal framework's bonds, gains few others, and keeps roughly its shape, so it may be tilted, distorted, or rebuilt around a dopant.", "known_errors": ["Against measurements, where the first method is judged by marks that were set beforehand. In these checks alone, a cell with any polar distortion counts as having a 1/ε of 0, since none of the measured crystals is ferroelectric.", "1/ε of titanates and KTaO₃ at room temperature, in r²SCAN+rVV10, PBEsol and the LDA: 5 values are off by a mean 46%, 61% and 32%, or with signs −43%, −61% and −12% (mark 20%). That misses. Scored again afterwards, with each polar cell's own permittivity: 5 values are off by a mean 36%, 42% and 32%, or with signs −33%, −41% and −12%.", "1/ε of rutile, titanates and BaZrO₃ under 50 K, in r²SCAN+rVV10, PBEsol and the LDA: 6 values are off by a mean 32%, 49% and 31%, or with signs −27%, −49% and −2.7% (mark 20%). That misses.", "1/ε between undoped oxides or their axes, in r²SCAN+rVV10, PBEsol and the LDA: 20 changes are off by 23%, 24% and 26% of their mean size (mark 50%); the sign is right in 20, 20 and 20 of 20 (mark 80%). That passes. Scored again afterwards, with each polar cell's own permittivity: 20 changes are off by 24%, 26% and 26% of their mean size; the sign is right in 20, 19 and 20 of 20.", "Whether a crystal, alloy or strained film is ferroelectric when cold, in r²SCAN+rVV10, PBEsol and the LDA: it's right in 17, 15 and 17 of 19 (mark 80%). That passes.", "SrTiO₃'s permittivity between ±1 MV/cm at room temperature, from a fit that is probably extrapolated, and which of two directions in rutile a field lowers more, in r²SCAN+rVV10, PBEsol and the LDA: 1 value is off by 39%, 54% and 17%, or with signs 39%, 54% and 17% (mark 30%); the sign is right in 1, 1 and 1 of 1 (mark 100%). That misses.", "Undoped oxides' soft modes at room temperature, in r²SCAN+rVV10, PBEsol and the LDA: 11 values are off by a mean 17%, 27% and 15%, or with signs −14%, −27% and −9% (mark 15%). That misses.", "Undoped oxides' lattice constants at room temperature, in r²SCAN+rVV10, PBEsol and the LDA: 12 values are off by a mean 0.2%, 0.3% and 1.2%, or with signs −0.2%, −0.3% and −1.2% (mark 0.5%). That passes.", "Undoped oxides' optical permittivity, which for the first method is PBEsol's on its structure, in r²SCAN+rVV10, PBEsol and the LDA: 7 values are off by a mean 15%, 16% and 15%, or with signs 15%, 16% and 15% (mark 10%). That misses.", "Undoped oxides' gaps, mostly optical ones, in HSE06, the dielectric-dependent hybrid, r²SCAN+rVV10, PBEsol and the LDA: 18 values are off by a mean 8%, 6%, 29%, 42% and 40%, or with signs −2.6%, 3.0%, −29%, −42% and −40% (mark 10%); 11 changes are off by 38%, 20%, 38%, 48% and 43% of their mean size (mark 50%); the sign is right in 10, 11, 10, 9 and 10 of 11 (mark 80%). That passes.", "No superlattice has a check against measurements.", "Undoped SrTiO₃ is slightly ferroelectric here in r²SCAN+rVV10 and PBEsol, but not in the LDA, so a change that undoes this can raise its permittivity. The real crystal isn't polar even when cold, because of its ions' quantum motion, which is left out here.", "A ferroelectric cell's permittivity is that of one frozen domain. So a dopant or strain that makes it more polar can lower it here, and yet raise it at room temperature, by bringing the Curie point nearer. No such permittivity has a check against measurements.", "A finer k-mesh moved a soft mode's force constant by up to 0.1 eV/Å² in rutile, anatase and SrTiO₃, which is about 3% of a permittivity of 100, and 30% of one of 1,000. Equivalent axes can differ by as much. Four cases were repeated whole on finer meshes, which moved their gaps by under 1%.", "In the first 63 repeats in Quantum ESPRESSO, with other potentials, PBEsol's 1/ε differed by a median 3%. Soft crystals differed more: KTaO₃'s permittivity was about 330 here and 2,500 there, and BaO's 109 and 75.", "The learned potential slightly favours polar forms. Of the first 135 cells that were searched again from another seed, two ended lower, by 1 and 4 meV per formula unit. "], "doubts": ["Some of these results are doubtful; see the notes after them."], "static_permittivity_normal_to_the_layers": {"r²SCAN+rVV10": 65.6, "PBEsol": 83.5, "LDA": 76.1}, "static_permittivity_along_a_b_c": {"r²SCAN+rVV10": [44.4, 44.4, 65.7], "PBEsol": [50.8, 50.8, 83.7], "LDA": [52.5, 52.5, 76.2]}, "mean_static_permittivity": {"r²SCAN+rVV10": 51.5, "PBEsol": 61.8, "LDA": 60.4}, "principal_static_permittivities": {"r²SCAN+rVV10": [31.8, 48.6, 74.1], "PBEsol": [33.8, 51.1, 100], "LDA": [34.4, 55.9, 91.0]}, "optical_permittivity_along_a_b_c": {"PBEsol on the r²SCAN+rVV10 structure": [5.12, 5.12, 5.19], "PBEsol": [5.11, 5.11, 5.18], "LDA": [5.21, 5.21, 5.22]}, "normal to the layers": {"static_permittivity's_numerical_range": {"r²SCAN+rVV10": [59.5, 74.5], "PBEsol": [70.3, 111], "LDA": [65.6, 94.6]}, "permittivity_between_fields_of_±1_MV_per_cm": {"r²SCAN+rVV10": 65.9, "PBEsol": 85.4, "LDA": 80.1}, "polarisation_gained_in_each_field_uC_per_cm2": {"r²SCAN+rVV10": [5.29, 6.21], "PBEsol": [6.71, 8.23], "LDA": [5.91, 8.11]}, "energy_stored_in_each_field_J_per_cm3": {"r²SCAN+rVV10": [2.54, 3.18], "PBEsol": [3.25, 4.27], "LDA": [2.84, 4.35]}}, "soft_mode_along_a_b_c_per_cm": {"r²SCAN+rVV10": [64, 64, 64], "PBEsol": [49, 49, 49], "LDA": [55, 55, 55]}, "its_share_of_the_ions'_permittivity": {"r²SCAN+rVV10": [0.15, 0.15, 0.41], "PBEsol": [0.24, 0.24, 0.53], "LDA": [0.2, 0.2, 0.55]}, "the_cell's_lowest_and_highest_optical_vibration_per_cm": {"PBEsol": [49, 795]}, "gap_eV": {"r²SCAN+rVV10": 3.24, "PBEsol": 2.86, "LDA": 2.7, "HSE06": 4.42, "dielectric-dependent hybrid": 4.64}, "dielectric-dependent_hybrid's_share_of_exact_exchange": 0.194, "space_group": {"r²SCAN+rVV10": "Pc, with a polar distortion", "PBEsol": "Pc, with a polar distortion", "LDA": "Pc, with a polar distortion"}, "a_b_c_A": {"r²SCAN+rVV10": [3.971, 3.971, 3.953], "PBEsol": [3.964, 3.964, 3.946], "LDA": [3.92, 3.92, 3.916]}, "angles_deg": {"r²SCAN+rVV10": [89.8, 90.2, 90.6], "PBEsol": [89.7, 90.3, 90.7], "LDA": [89.8, 90.2, 90.6]}, "volume_per_formula_unit_A3": {"r²SCAN+rVV10": 62.34, "PBEsol": 62.0, "LDA": 60.17}, "mean_polar_shift_of_Ti_along_a_b_c_A": {"r²SCAN+rVV10": [-0.12, 0.12, 0.085], "PBEsol": [-0.125, 0.125, 0.094], "LDA": [-0.109, 0.109, 0.099]}, "polarisation_of_the_ions'_shifts_by_formal_charges_uC_per_cm2": {"r²SCAN+rVV10": 20.2, "PBEsol": 22.1, "LDA": 21.1}, "mean_angle_at_the_anions_that_join_octahedra_deg": {"r²SCAN+rVV10": 154.9, "PBEsol": 154.6, "LDA": 154.0}, "what_explains_them_in_r²SCAN+rVV10": {"by_element": {"Sr": {"mean_bond_A": 2.644, "shortest_bond_A": 2.448, "coordination": 8.1, "largest_shift_A": 0.16, "mean_PBEsol_born_charge_along_a_b_c_e": [2.51, 2.51, 2.5]}, "Ca": {"mean_bond_A": 2.502, "shortest_bond_A": 2.364, "coordination": 7.4, "largest_shift_A": 0.31, "mean_PBEsol_born_charge_along_a_b_c_e": [2.49, 2.49, 2.47]}, "Ti": {"mean_bond_A": 1.942, "shortest_bond_A": 1.863, "coordination": 5.3, "largest_shift_A": 0.19, "mean_PBEsol_born_charge_along_a_b_c_e": [5.91, 5.91, 5.9]}, "Zr": {"mean_bond_A": 2.08, "shortest_bond_A": 2.047, "coordination": 6.0, "largest_shift_A": 0.06, "mean_PBEsol_born_charge_along_a_b_c_e": [5.92, 5.92, 6.31]}, "O": {"largest_shift_A": 0.64, "mean_PBEsol_born_charge_along_a_b_c_e": [-2.81, -2.81, -2.86]}}, "framework's_bonds": {"ideal": 48, "lost": 0, "new": 0}, "valence_edge": {"over_the_mean_potential_at_the_oxygen_cores_eV": 121.7, "elements'_shares": {"O": 0.95}}, "conduction_edge": {"over_the_mean_potential_at_the_oxygen_cores_eV": 124.94, "elements'_shares": {"Ti": 0.86, "O": 0.11}}}, "changes": {"from": "perovskite SrTiO₃, stress-free", "1000 over the mean static permittivity": {"r²SCAN+rVV10": 17.9, "PBEsol": 13.1, "LDA": 15.1, "methods_agree_on_the_sign": "yes"}, "the gap, in eV": {"r²SCAN+rVV10": 0.86, "PBEsol": 0.74, "LDA": 0.72, "HSE06": 0.93, "dielectric-dependent hybrid": 1.22, "methods_agree_on_the_sign": "yes"}}, "r²SCAN+rVV10_structure": {"cell_A": [[7.942, -0.04, -0.015], [-0.04, 7.942, 0.015], [-0.015, 0.015, 7.907]], "fractional_positions": {"Sr": "0.0080 0.9931 0.0177; 0.0069 0.4920 0.0177; 0.5069 0.9920 0.0177; 0.5080 0.4931 0.0177", "Ca": "0.9766 0.0217 0.4899; 0.9783 0.5234 0.4899; 0.4783 0.0234 0.4899; 0.4766 0.5217 0.4899", "Ti": "0.2369 0.2581 0.2584; 0.2419 0.7631 0.2584; 0.7419 0.2631 0.2584; 0.7369 0.7581 0.2584", "Zr": "0.2483 0.2508 0.7473; 0.2492 0.7517 0.7473; 0.7492 0.2517 0.7473; 0.7483 0.7508 0.7473", "O": "0.2768 0.2788 0.0099; 0.0064 0.2288 0.2231; 0.2712 0.9936 0.2231; 0.2254 0.1925 0.4886; 0.9999 0.1854 0.7752; 0.3146 0.0001 0.7752; 0.2212 0.7232 0.0099; 0.0072 0.7672 0.2905; 0.2328 0.4928 0.2905; 0.3075 0.7746 0.4886; 0.0007 0.8100 0.6993; 0.1900 0.4993 0.6993; 0.7212 0.2232 0.0099; 0.5072 0.2672 0.2905; 0.7328 0.9928 0.2905; 0.8075 0.2746 0.4886; 0.5007 0.3100 0.6993; 0.6900 0.9993 0.6993; 0.7768 0.7788 0.0099; 0.5064 0.7288 0.2231; 0.7712 0.4936 0.2231; 0.7254 0.6925 0.4886; 0.4999 0.6854 0.7752; 0.8146 0.5001 0.7752"}}, "notes_on_the_results": {"doubts": ["In PBEsol a vibration that carries a dipole is so soft that the static permittivity normal to the layers is uncertain by more than 20%.", "In r²SCAN+rVV10, PBEsol and the LDA the cell is polar, so its permittivity may be a frozen ferroelectric's, and far from that at room temperature."]}, "run_times": ["a search with the learned potential PET-MAD, 3 runs (20 to 40 atoms): 64 to 289 s each on 16 vCPUs (AMD EPYC).", "PBEsol relaxation in VASP, 4 runs (40 atoms): 284 to 578 s each on 32 vCPUs (AMD EPYC, Intel Xeon).", "PBEsol forces on displaced atoms in VASP, 4 runs (40 atoms): 1,254 to 1,632 s each on 32 vCPUs (AMD EPYC, Intel Xeon).", "r²SCAN+rVV10 relaxation in VASP (40 atoms): 1,101 s on 32 vCPUs (AMD EPYC).", "PBEsol permittivity and Born charges by perturbation theory in VASP, 2 runs (40 atoms): 1,917 to 2,317 s each on 32 vCPUs (AMD EPYC, Intel Xeon).", "r²SCAN+rVV10 forces on displaced atoms in VASP, 3 runs (40 atoms): 821 to 1,585 s each on 32 vCPUs (AMD EPYC).", "r²SCAN+rVV10 relaxation under constant forces in VASP, 2 runs (40 atoms): 1,419 to 1,744 s each on 32 vCPUs (AMD EPYC).", "r²SCAN+rVV10 levels on a fine mesh in VASP (40 atoms): 734 s on 32 vCPUs (Intel Xeon).", "PBEsol relaxation under constant forces in VASP, 2 runs (40 atoms): 267 to 416 s each on 32 vCPUs (AMD EPYC, Intel Xeon).", "PBEsol levels on a fine mesh in VASP, 2 runs (40 atoms): 349 to 351 s each on 32 vCPUs (Intel Xeon).", "LDA relaxation in VASP (40 atoms): 323 s on 32 vCPUs (AMD EPYC).", "LDA forces on displaced atoms in VASP (40 atoms): 1,065 s on 32 vCPUs (AMD EPYC).", "LDA permittivity and Born charges by perturbation theory in VASP (40 atoms): 4,403 s on 32 vCPUs (AMD EPYC).", "LDA relaxation under constant forces in VASP, 2 runs (40 atoms): 371 to 458 s each on 32 vCPUs (AMD EPYC).", "LDA levels on a fine mesh in VASP (40 atoms): 483 s on 32 vCPUs (Intel Xeon).", "HSE06 single point in VASP, 3 runs (20 to 40 atoms): 371 to 901 s each on 32 vCPUs (AMD EPYC, Intel Xeon).", "dielectric-dependent hybrid single point in VASP (40 atoms): 805 s on 32 vCPUs (AMD EPYC).", "PBEsol relaxation in VASP, 4 runs (20 atoms): 86 to 316 s each on 16 vCPUs (AMD EPYC, Intel Xeon).", "PBEsol forces on displaced atoms in VASP, 4 runs (20 atoms): 560 to 1,289 s each on 16 vCPUs (AMD EPYC).", "r²SCAN+rVV10 relaxation in VASP, 3 runs (20 atoms): 293 to 1,237 s each on 16 vCPUs (AMD EPYC).", "PBEsol permittivity and Born charges by perturbation theory in VASP, 2 runs (20 atoms): 764 to 1,308 s each on 16 vCPUs (AMD EPYC).", "r²SCAN+rVV10 forces on displaced atoms in VASP, 5 runs (20 atoms): 593 to 871 s each on 16 vCPUs (AMD EPYC).", "LDA relaxation in VASP, 2 runs (20 atoms): 154 to 856 s each on 16 vCPUs (AMD EPYC).", "LDA forces on displaced atoms in VASP, 3 runs (20 atoms): 135 to 442 s each on 16 vCPUs (AMD EPYC).", "PBEsol levels on a fine mesh in VASP, 2 runs (20 atoms): 126 to 176 s each on 16 vCPUs (AMD EPYC)."]}